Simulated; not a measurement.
{"material": "amorphous Sb₁₅Te₇₅Se₁₀", "family": "selector and phase-change alloys", "design": {"base": "Te", "second": "Sb", "second_percent": 15, "third": "Se", "third_percent": 10, "fourth": null, "fourth_percent": 0}, "nominal_atomic_percent": {"Sb": 15.0, "Se": 10.0, "Te": 75.0}, "method": "One cell of this glass. A learned potential (a NEP) made a melt of about 100 atoms at 1400 K. The DFT code then cooled it on r²SCAN+rVV10's own forces, from 1200 to 300 K at 14 K/ps under 0.3 GPa, at Γ, with large-core PAW datasets, a cutoff of 300 eV, a smearing of 0.15 eV, steps of 10 fs and a loose convergence of the electrons. It then relaxed the atoms and the volume at 0 K, with its usual datasets. One cell's values scatter about the glass's. The load was chosen to bring six trial glasses near their measured densities when a learned potential cooled them. So fast a quench leaves more disorder than a real glass has, and the composition may really crystallise or unmix. The DFT code calculated the cells in r²SCAN+rVV10 at Γ, without spin. A cell counts as relaxed if no force is over 0.15 eV/Å. A learned potential proposes how the ions follow a strain or a field, and directions in which it slides are pinned. That can leave one cell's modulus a fifth too high. The moduli are Voigt's averages, an upper bound. Neighbours are counted within 0.4 Å of the sum of their covalent radii but not across four-membered rings, and their means are over the atoms. The mean bond length averages each kind of bond's median. The formation energy is from the elements' crystals, in the same build and at the same cutoff but on their own k-meshes, with no correction. The electrons' responses are plain r²SCAN's. ε∞ and the Born charges are by perturbation theory, on a shifted 2×2×2 mesh. The spectrum is the DFT code's, of independent electrons on a 2×2×2 mesh, with the empty bands raised by HSE06's shift. Tauc's line is fitted where α is 100,000 to 400,000 per cm. The index is at 1550 nm, from that spectrum alone. The index leaves out the defects' absorption, below the Tauc gap or under 0.25 eV in r²SCAN. From that cut up to the foot of the range of Tauc's fit, or to 0.2 eV above the cut if that is higher, ε₂ is capped by a curve of Tauc's form, (1 − cut/E)², which is scaled to meet the spectrum there, so that ε₂ falls to zero with no step. That shape is a choice. The cut, and the share of ε₂ that the cap keeps, are the whole glass's. A nearly gapless cell's index can be a fifth from the others'. In plain r²SCAN this cell's gap is 0.70 eV at Γ, but 0.59 eV on the spectrum's mesh, so a gap at Γ overstates its band gap.", "check_against_measurements": "None of these values has been checked against measurements.", "atoms_in_the_cell": {"Sb": 14, "Se": 10, "Te": 73}, "density_g_per_cm3": 5.601, "youngs_modulus_gpa": null, "mean_coordination": 2.392, "mean_bond_length_angstrom": 2.81, "formation_energy_ev_per_atom": 0.053, "static_dielectric_constant": 38.692, "refractive_index": 4.38, "tauc_gap_ev": 0.775, "bulk_modulus_gpa": null, "shear_modulus_gpa": null, "electronic_dielectric_constant": 16.756, "hse06_gap_between_levels_at_gamma_ev": 0.975, "failures": [], "structure_relaxed_by_dft": {"cubic_cell_side_angstrom": 15.184, "positions_angstrom": {"Sb": [[0.962, 11.385, 9.624], [13.765, 4.2, 4.996], [14.205, 14.335, 4.698], [4.576, 4.313, 13.804], [13.676, 14.367, 9.164], [3.599, 13.246, 1.983], [6.272, 14.542, 5.211], [8.471, 12.167, 3.272], [11.235, 0.579, 2.574], [4.727, 3.047, 3.721], [4.897, 9.401, 2.054], [5.581, 12.569, 9.54], [9.567, 4.25, 3.348], [12.906, 9.136, 11.978]], "Se": [[13.217, 0.394, 6.741], [12.616, 1.634, 13.803], [7.997, 9.216, 3.646], [8.172, 14.899, 3.422], [5.959, 12.086, 3.985], [13.668, 1.15, 1.855], [14.934, 1.394, 10.992], [11.807, 13.586, 3.89], [2.866, 3.313, 12.031], [2.497, 4.001, 4.774]], "Te": [[7.377, 5.309, 1.144], [9.346, 14.218, 9.589], [13.699, 3.103, 9.461], [15.042, 2.379, 13.366], [1.97, 11.036, 3.291], [13.181, 5.798, 2.588], [2.413, 4.741, 8.034], [7.607, 7.903, 7.47], [3.377, 6.914, 14.027], [3.615, 7.246, 4.968], [0.403, 2.882, 7.406], [6.148, 4.694, 10.255], [7.683, 2.603, 2.119], [13.307, 7.878, 14.488], [4.16, 10.951, 14.925], [5.386, 15.108, 12.843], [2.351, 9.139, 7.832], [1.618, 10.072, 14.242], [10.225, 7.914, 3.39], [7.565, 4.832, 6.059], [13.644, 8.224, 6.472], [10.489, 11.887, 10.627], [4.167, 10.21, 5.991], [5.319, 0.234, 9.488], [2.586, 0.703, 10.087], [11.063, 2.296, 4.823], [9.854, 5.433, 14.478], [10.163, 13.984, 6.972], [0.666, 2.539, 3.622], [4.147, 12.797, 7.155], [12.1, 5.302, 12.568], [1.262, 14.149, 8.281], [8.752, 5.319, 10.566], [9.12, 0.931, 14.568], [0.07, 10.727, 1.263], [0.181, 6.696, 4.92], [6.729, 9.703, 11.922], [0.684, 4.343, 1.065], [13.389, 6.87, 8.859], [3.176, 2.904, 0.603], [5.776, 14.867, 0.388], [3.356, 7.058, 2.02], [10.807, 9.152, 14.884], [7.673, 1.547, 12.348], [11.965, 9.945, 3.696], [9.977, 3.751, 8.605], [4.384, 9.223, 10.022], [15.091, 13.134, 11.766], [8.577, 11.78, 6.33], [1.676, 14.568, 0.347], [13.342, 11.659, 13.271], [6.019, 2.418, 6.211], [10.774, 14.027, 13.734], [11.452, 2.721, 11.762], [3.726, 0.179, 4.17], [0.781, 5.932, 13.827], [7.18, 12.345, 0.395], [3.427, 11.852, 11.246], [10.202, 9.657, 7.023], [11.445, 11.322, 1.234], [1.846, 5.261, 10.659], [7.401, 8.563, 0.879], [5.259, 6.769, 8.513], [11.488, 4.024, 1.064], [13.294, 11.73, 8.14], [14.917, 11.79, 5.808], [6.874, 7.403, 13.447], [0.195, 8.605, 10.779], [11.367, 5.65, 7.11], [8.754, 9.674, 9.612], [8.724, 12.179, 13.116], [14.458, 13.652, 1.28], [5.996, 5.98, 4.027]]}}, "notes_on_the_results": {"why_null": "Values of youngs_modulus_gpa, bulk_modulus_gpa and shear_modulus_gpa that aren't known to be sound are left out."}, "run_times": ["melt and quench on a learned NEP in LAMMPS, and an anneal on PET-MAD-S 1.6, of which only 4 hot melts are used here, 6 runs (97 to 103 atoms): 708 to 1,004 s each on 4 vCPUs (AMD EPYC, Intel Xeon).", "r²SCAN+rVV10 dynamics in the DFT code, for one of a quench's four stages, 16 runs (97 to 103 atoms): 184 to 256 s each on one H100.", "r²SCAN+rVV10 relaxation, 4 runs (97 to 103 atoms): 404 to 695 s each on 8 vCPUs (Intel Xeon).", "r²SCAN optical spectrum and HSE06 levels in the DFT code, 4 runs (97 to 103 atoms): 188 to 325 s each on 16 vCPUs (AMD EPYC, Intel Xeon).", "r²SCAN+rVV10 elastic constants in the DFT code, with the ions' moves proposed by the learned potential PET-MAD-S 1.6, 4 runs (97 to 103 atoms): 213 to 489 s each on 16 vCPUs (AMD EPYC, Intel Xeon).", "r²SCAN response to a field in the DFT code, 3 runs (97 to 103 atoms): 27 to 41 s each on one H100.", "r²SCAN+rVV10 force constants in the DFT code, along moves proposed by the learned potential PET-MAD-S 1.6, 3 runs (97 to 103 atoms): 132 to 153 s each on 16 vCPUs (AMD EPYC)."]}